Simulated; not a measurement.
{"formula": "PbLuAuS3", "space_group": "Cmcm", "property": "orbital make-up of the electronic states", "method": {"name": "r²SCAN, with Löwdin's projections of the states", "program": "our DFT code", "known_error": "In our tests on 61 crystals, our DFT code and VASP agreed within 0.05 eV on a centre and 1 point on a share nine times in ten, but another choice of orbitals often changes a share by 10 to 60% of itself, and typically moves a centre by 0.1 eV, or by 0.3 for an early metal's d and 0.7 for a metal's p."}, "notes": ["Our DFT code projects the states on free atoms' orbitals, made orthogonal by Löwdin's method, and our own script averages over energy, so counts and shares are approximate.", "A shell's centre is the mean energy of the middle 80% of its filled states, over all its element's atoms, and its marks are the means around their 10% and 90% points. Its count includes its share of the bonds, so a formally empty shell has one too.", "Energies are from the valence-band top, and states are counted down to −12 eV, or −17 for Pb 6s, Pb 6p, Lu 5d and S 3p. A shell may have gaps between its marks, so its centre is a mean and needn't be a level. Weight in a distant band can pull a mark far out, and the centre too.", "The shares of the highest filled and the lowest empty state are means over any states that are degenerate with them. Those within 0.3 eV can differ, since a flatter band nearby can outweigh that state.", "The rest of the states lies in shells that aren't named, such as most elements' outer s, or in no orbital, as between the atoms. Most metals' empty p shells aren't projected on, so their neighbours' counts and shares take in part of that weight.", "The d shell of Lu is wide enough to take in part of the neighbours' states, so its weight in the filled states can be too high.", "r²SCAN puts Lu's filled 4f levels too high, so their centre is too shallow.", "These states are calculated without spin–orbit coupling, which would split Au 5d, Lu 4f and Pb 6p.", "The remaining notes are on the crystal's structure and ground state.", "Without spin–orbit coupling, the gap in r²SCAN of a compound of Pb, Bi or Po can be far wider than the real one, as it is in PbTe and Bi₂Te₃.", "With spin–orbit coupling a gap in r²SCAN is usually too narrow, so it needn't be nearer the real one than the gap without."], "structure": {"cell": {"a": 4.016, "b": 14.26, "c": 10.255}, "sites": [["Pb", "4c", 0, 0.3079, 0.25], ["Lu", "4a", 0, 0, 0], ["Au", "4c", 0, 0.6419, 0.25], ["S", "4c", 0, 0.9447, 0.25], ["S", "8f", 0, 0.3735, 0.5253]], "relaxed_in": "r²SCAN", "starting_structure": "a calculated one from the Open Quantum Materials Database"}, "values": {"filled_shells": {"Pb 6s": {"electrons_per_atom": 1.9, "centre_eV": -7.29, "lower_mark_eV": -9.4, "upper_mark_eV": -1.5}, "Pb 6p": {"electrons_per_atom": 1.5, "centre_eV": null, "lower_mark_eV": null, "upper_mark_eV": -1.5}, "Lu 5d": {"electrons_per_atom": 1.8, "centre_eV": null, "lower_mark_eV": null, "upper_mark_eV": -1.4}, "Lu 4f": {"electrons_per_atom": 14.0, "centre_eV": -4.38, "lower_mark_eV": -4.5, "upper_mark_eV": -4.3}, "Au 5d": {"electrons_per_atom": 9.5, "centre_eV": -3.74, "lower_mark_eV": -5.1, "upper_mark_eV": -1.7}, "S 3p": {"electrons_per_atom": 4.7, "centre_eV": -2.59, "lower_mark_eV": -5.0, "upper_mark_eV": -0.9}}, "shares_within_0.3_eV_of_the_valence_band_top_percent": {"S 3p": 58, "Pb 6s": 15, "Au 5d": 14, "Pb 6p": 3, "Lu 5d": 2, "the rest": 8}, "shares_within_0.3_eV_of_the_conduction_band_bottom_percent": {"Pb 6p": 42, "Lu 5d": 21, "S 3p": 16, "Au 5d": 5, "Pb 6s": 1, "the rest": 16}, "shares_of_the_highest_filled_state_percent": {"S 3p": 54, "Pb 6s": 17, "Au 5d": 16, "Pb 6p": 3, "the rest": 10}, "shares_of_the_lowest_empty_state_percent": {"Pb 6p": 40, "Lu 5d": 26, "S 3p": 13, "Au 5d": 4, "the rest": 16}}, "ground_state": {"method": "r²SCAN", "program": "our DFT code", "energy_above_hull_meV_per_atom": 28, "magnetic_order": "none"}, "notes_on_the_results": {"notes": ["Part of Pb 6p lies far down, among the s bands, which pull its lower mark down to −11.3 eV, and can pull its centre too, which comes out at −4.03 eV, so neither is given as a value.", "Part of Lu 5d lies far down, among the s bands, which pull its lower mark down to −12.6 eV, and can pull its centre too, which comes out at −4.37 eV, so neither is given as a value."]}, "run_times": {"this_property": ["Our DFT code, r²SCAN single point with density of states (12 atoms, 147 k-points, 1,176-point k-mesh for the density of states): 80 s on 16 vCPUs (Intel Xeon)."]}}